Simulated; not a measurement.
{"formula": "PdIn", "space_group": "Pm-3m", "property": "sound speeds, the Debye temperature, and rough estimates of the thermal conductivity", "method": {"name": "Christoffel's equation for sound, starting from the crystal as relaxed in BEEF-vdW", "program": "VASP 6.6.1", "run_in": "BEEF-vdW", "by_quantity": ["Debye temperature, longitudinal speed of sound, transverse speed of sound: BEEF-vdW, from the elastic constants"], "in_general": "The elastic constants, from strained cells in the ground state's own method, give the speeds and the Debye temperature. Cahill's model gives the conductivity of a glass, and Slack's formula a rough one for the crystal, with no scattering calculated and the anharmonicity guessed from Poisson's ratio. In our test on 51 measured crystals, with r²SCAN's elastic constants, Slack's was typically off by a factor of 2.6, either way. The ground state's own program gives the stresses. Our own scripts fit the elastic constants to them, and apply the published formulas."}, "values": {"longitudinal_sound_speed_of_a_polycrystal_in_km/s": 3.61, "shear_sound_speed_of_a_polycrystal_in_km/s": 1.61, "Debye_mean_of_the_sound_speeds_in_km/s": 1.8, "highest_sound_speed_in_any_direction_in_km/s": 3.82, "lowest_sound_speed_in_any_direction_in_km/s": 1.22, "acoustic_impedance_of_a_polycrystal_in_MRayl": 35.8, "Debye_temperature_from_the_elastic_constants_in_K": 202, "least_lattice_thermal_conductivity_at_300_K_by_Cahill's_model_in_W/(m_K)": 0.52, "lattice_thermal_conductivity_at_300_K_by_Slack's_formula_in_W/(m_K)": null}, "structure": {"cell": {"a": 3.335}, "sites": [["Pd", "1a", 0, 0, 0], ["In", "1b", 0.5, 0.5, 0.5]], "relaxed_in": "BEEF-vdW", "starting_structure": "a calculated one from the Materials Project"}, "notes_on_the_results": {"notes": ["Sound, from the elastic constants by VASP's BEEF-vdW: in a polycrystal 3.61 km/s lengthwise and 1.61 in shear, from a bulk modulus of 95.0 GPa, a shear modulus of 25.6 GPa and a density of 9.90 g/cm³. Its acoustic impedance is 35.8 MRayl.", "The three waves' speeds in km/s are 3.40, 1.94 and 1.94 along a. Over all directions they range from 1.22 to 3.82.", "Debye temperature: 202 K, from a mean speed of 1.80 km/s, which is over the single crystal's directions and weights the slowest waves most.", "Cahill's model gives 0.52 W/(m K) at 300 K for the conductivity that its lattice would have as a glass, which is roughly the least that it could have.", "In BEEF-vdW it is a metal, whose electrons carry and scatter heat, so Slack's estimate is left out."]}, "run_times": {"this_calculation": ["The learned potential PET-OMat, finite-difference Hessian to precondition DFT's relaxation, 2 runs (2 atoms): 1 s each on 4 vCPUs (Intel Xeon).", "VASP, BEEF-vdW relaxation in a fixed cell for the elastic constants, 2 runs (2 atoms, 24×24×24 k-mesh, 1 step): 4.3 to 5.5 min each on 16 vCPUs.", "Together these used 2.6 vCPU-hours."]}}